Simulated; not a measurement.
{"formula": "Ac5Mo2O12", "space_group": "C2/m", "property": "orbital make-up of the electronic states", "method": {"name": "r²SCAN+U (U = 2.7 eV on Mo), with Löwdin's projections of the states", "program": "our DFT code", "known_error": "In our tests on eleven compounds of Cr to Ni, VASP's U, which acts on other orbitals than our DFT code's, gave the d states 1 to 9 points more of the valence edge, in one made the lowest empty state another band's, and moved the d states' centre up by up to 0.4 eV and the anion's p down by up to 0.6 in the five where those were compared, while another choice of orbitals often changes a share by 10 to 60% of itself."}, "notes": ["Our DFT code projects the states on free atoms' orbitals, made orthogonal by Löwdin's method, and our own script averages over energy, so counts and shares are approximate.", "A shell's centre is the mean energy of the middle 80% of its filled states, over all its element's atoms, and its marks are the means around their 10% and 90% points. Its count includes its share of the bonds, so a formally empty shell has one too.", "What a shell has below the lowest energy that is counted, as in the 2s bands of N, O and F, is left out, so its count can be short.", "Energies are from the Fermi level, and states are counted down to −12 eV. A shell may have gaps between its marks, so its centre is a mean and needn't be a level. Weight in a distant band can pull a mark far out, and the centre too.", "The U lowers the filled states of the shell that it acts on and raises the empty ones, so these figures depend on its size.", "Densities of states are of both spins, and are converged to about 5%, except beside narrow peaks and in dips. Those at the Fermi level are averaged over about 0.1 eV, so beside a steep edge they take in its tail.", "The rest of the states lies in shells that aren't named, such as most elements' outer s, or in no orbital, as between the atoms. Most metals' empty p shells aren't projected on, so their neighbours' counts and shares take in part of that weight.", "The d shell of Ac is wide enough to take in part of the neighbours' states, so its weight in the filled states and at the Fermi level can be too high.", "The f shell of Ac is empty in the free atom, so its count is mixed in from other states, and its weight in the filled states and at the Fermi level depends much on the projection.", "The values leave out spin–orbit coupling.", "The remaining notes are on the crystal's structure and ground state.", "r²SCAN+U can choose the wrong magnetic order, or give one to a crystal that really has none."], "caution": "The crystal's structure or ground state is in some doubt; see the notes after the results.", "values": {"filled_shells": {"Ac 6d": {"electrons_per_atom": 1.0, "centre_eV": -3.84, "lower_mark_eV": -5.7, "upper_mark_eV": -2.6}, "Ac 5f": {"electrons_per_atom": 0.4, "centre_eV": -3.24, "lower_mark_eV": -5.3, "upper_mark_eV": -2.3}, "Mo 4d": {"electrons_per_atom": 3.6, "centre_eV": -4.74, "lower_mark_eV": -6.5, "upper_mark_eV": -0.9}, "O 2p": {"electrons_per_atom": 4.7, "centre_eV": -3.68, "lower_mark_eV": -5.8, "upper_mark_eV": -2.3}}, "states_at_the_fermi_level_per_eV_per_atom": 0.063, "mean_states_per_eV_per_atom_in_ranges_from_the_fermi_level": {"−1.5 to 0 eV": 0.082, "−0.3 to 0 eV": 0.074, "0 to 0.3 eV": 0.072, "0 to 1.5 eV": 0.11}, "shares_at_the_fermi_level_percent": {"Mo 4d": 55, "O 2p": 35, "Ac 6d": 4, "Ac 5f": 2, "the rest": 3}, "states_at_the_fermi_level_per_eV_per_atom_of_its_element": {"Ac 6d": 0.01, "Ac 5f": 0.005, "Mo 4d": 0.33, "O 2p": 0.035}}, "structure": {"cell": {"a": 13.236, "b": 6.347, "c": 8.02, "beta": 107.08}, "sites": [["Ac", "2a", 0, 0, 0], ["Ac", "4i", 0.3065, 0, 0.6651], ["Ac", "4i", 0.3114, 0, 0.1431], ["Mo", "4h", 0, 0.2414, 0.5], ["O", "4i", 0.0011, 0, 0.6647], ["O", "4i", 0.4979, 0, 0.6652], ["O", "8j", 0.1555, 0.2485, 0.0808], ["O", "8j", 0.1537, 0.2653, 0.5753]], "relaxed_in": "r²SCAN+U (U = 2.7 eV on Mo)", "starting_structure": "a calculated one from the Alexandria database"}, "ground_state": {"method": "r²SCAN+U", "program": "our DFT code", "energy_above_hull_meV_per_atom": 7, "magnetic_order": "antiferromagnetic", "kind_of_order_is_decided_in_this_method": false}, "notes_on_the_results": {"notes": ["Within 1.5 eV of the Fermi level the density of states, per eV and atom and averaged over about 0.1 eV, is highest (0.30) at +1.00 eV. It stays above half of that from +0.93 to +1.33 eV. Within 1.5 eV of the Fermi level it is lowest (0.000) at the upper end of that range.", "The remaining notes are on the crystal's structure and ground state.", "Started from a learned potential's guess instead, DFT relaxes the crystal into another form, with space group C2/c and 16.94 Å³ per atom, which is 7 meV per atom lower, and which the energy above the hull doesn't count.", "The magnetic order is undecided, since the lowest states are too close to rank with confidence.", "The electrons with a U may settle in several states, and this is the lowest that a search found in this cell.", "A U works against bonds between atoms of Mo or W, and favours moments in their place. In this crystal, atoms of Mo or W have moments, and their polyhedra share edges or faces. Not all such neighbours really bond. But if these do, their moments, their couplings and the gap may be false, and a form with shorter bonds may be more stable. An oxide may also seem much more stable than it is: of 36 with such moments, the U lowered the energy above the hull in 28, and by over 100 meV per atom in 11.", "The crystal comes out as a metal with its U, which suits insulators: a U favours moments, and an order of charges or orbitals that would open a gap can be missed."]}, "run_times": {"this_property": ["Our DFT code, r²SCAN+U single point with density of states (38 atoms, 6×6×6 k-mesh, 12×12×12 k-mesh for the density of states, spin-polarised): 17 min on 32 vCPUs (Intel Xeon)."]}}